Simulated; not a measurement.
{"formula": "Ba2Au3In5", "space_group": "Ibam", "property": "plasma frequency and Fermi velocity", "method": {"name": "r²SCAN", "program": "The DFT code and BoltzTraP2 26.3.1", "known_error": "In our tests on 28 metals, its plasma frequencies missed the measured ones by 13% in the median and were mostly too high, most of all in the magnets Fe and FeSn, at 1.7 and 2.6 times the measured."}, "notes": ["BoltzTraP2 interpolated the bands from 4017 irreducible k-points. The sums over the Fermi surface are at 300 K, without spin–orbit coupling. The plasma frequency is Drude's, unscreened. All electrons are taken to have one mean free path λ, which isn't calculated. Correlations that make electrons heavier are left out."], "structure": {"cell": {"a": 11.645, "b": 13.582, "c": 6.849}, "sites": [["Ba", "8j", 0.2463, 0.1266, 0], ["Au", "4a", 0, 0, 0.25], ["Au", "8j", 0.1319, 0.3789, 0], ["In", "4b", 0.5, 0, 0.25], ["In", "8g", 0, 0.2583, 0.25], ["In", "8j", 0.1312, 0.8819, 0]], "relaxed_in": "r²SCAN", "starting_structure": "a calculated one from the Alexandria database"}, "values": {"plasma_frequency_eV": 3.84, "rms_fermi_velocity_1e5_m_per_s": 5.54, "resistivity_times_mean_free_path_1e-16_ohm_m2": 20.2, "lowest_plasma_frequency_eV": 3.32, "highest_plasma_frequency_eV": 4.1, "resistivity_times_mean_free_path_along_best_axis_1e-16_ohm_m2": 16.5, "resistivity_times_mean_free_path_along_worst_axis_1e-16_ohm_m2": 28.1}, "ground_state": {"method": "r²SCAN", "program": "dft", "energy_above_hull_meV_per_atom": 12, "magnetic_order": "none"}, "notes_on_the_results": {"notes": ["The plasma frequency is 4.10 eV along c, 4.04 along b and 3.32 along a, with a root mean square of 3.84. On their own k-mesh, these sums have 0.50 states per eV and atom at the Fermi level.", "The resistivity times λ is 16.5 × 10⁻¹⁶ Ω m² along c, 19.1 along b and 28.1 along a, with a harmonic mean of 20.2."]}, "run_times": {"this_property": ["r²SCAN single point with band energies, 16 runs (20 atoms, 96 k-points): from 21 s (bands at 31 k-points) to 2.4 min (bands at 804 k-points) on 16 vCPUs, summing to 23 min.", "BoltzTraP2, band interpolation and Boltzmann transport, 5 runs (20 atoms): from 3 s (9 bands, 31 irreducible k-points) to 14 s (10 bands, 1,408 irreducible k-points) on 4 vCPUs (AMD EPYC), summing to 32 s.", "BoltzTraP2, band interpolation and Boltzmann transport (20 atoms, 10 bands, 4,017 irreducible k-points): 51 s on 32 vCPUs (AMD EPYC).", "Together these used 6.7 vCPU-hours."]}}